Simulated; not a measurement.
{"formula": "Zr6RhGe2", "space_group": "P-62m", "property": "electric field gradients and quadrupole couplings", "method": {"name": "r²SCAN", "program": "dft", "known_error": "In our tests on 74 crystals, 83 quadrupole couplings of various elements lay typically 10% from the measured ones, and within 25% four times in five, though small ones can be far off."}, "notes": ["The gradients are for atoms at rest. Vzz is the tensor's principal value of largest size. A coupling is the size of eQVzz/h, for the isotope's tabulated quadrupole moment Q (Stone, IAEA, INDC(NDS)-0833, 2021). A site's number counts its element's sites in the structure's order."], "caution": "Some of these results are doubtful; see the notes after them.", "values": {"sites": {"Zr1": {"Vzz_1e21_V_per_m2": -3.12, "asymmetry": 0.33, "isotope": "91Zr", "quadrupole_coupling_size_MHz": 13.3, "highest_NQR_line_MHz": 3.89}, "Zr2": {"Vzz_1e21_V_per_m2": -1.04, "asymmetry": 0.44, "isotope": "91Zr", "quadrupole_coupling_size_MHz": 4.42, "highest_NQR_line_MHz": 1.28}, "Rh": {"Vzz_1e21_V_per_m2": 17.8, "asymmetry": 0.0}, "Ge": {"Vzz_1e21_V_per_m2": 5.31, "asymmetry": 0.0, "Vzz_axis": "along c", "isotope": "73Ge", "quadrupole_coupling_size_MHz": 25.2, "highest_NQR_line_MHz": 4.2}}}, "structure": {"cell": {"a": 7.637, "c": 3.587}, "sites": [["Zr", "3f", 0.4124, 0, 0], ["Zr", "3g", 0.7425, 0, 0.5], ["Rh", "1a", 0, 0, 0], ["Ge", "2d", "1/3", "2/3", 0.5]], "relaxed_in": "r²SCAN", "starting_structure": "a guess, made by putting other elements into a known structure and scaling its cell"}, "ground_state": {"method": "r²SCAN", "program": "dft", "energy_above_hull_meV_per_atom": 51, "magnetic_order": "none"}, "notes_on_the_results": {"notes": ["By Löwdin's projections, Ge's p orbital along the axis of Vzz holds 1.01 electrons, and the two across it 1.12 each on average. These counts move charge from anions to cations, so they compare only between sites with like neighbours, and to about 0.03 electron. In our tests an imbalance of under 0.2 electron followed the gradient poorly.", "At Zr1, Zr2 and Rh, a coarser mesh of k-points may change the gradient by up to a quarter, or by 0.04 × 10²¹ V/m² where it is small."]}, "run_times": {"this_property": ["r²SCAN single point with electric field gradients (9 atoms, 2,783 k-points): 20 s on 16 vCPUs (AMD EPYC).", "r²SCAN single point with electric field gradients (9 atoms, 1,458 k-points): 36 s on 4 vCPUs (AMD EPYC).", "r²SCAN single point (9 atoms, 686 k-points): 32 s on 4 vCPUs (AMD EPYC).", "Together these used 9.9 vCPU-minutes."]}}